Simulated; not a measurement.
{"property": "adsorption energy", "adsorbate": "Hhfac", "adsorbate_name": "hexafluoroacetylacetone (enol)", "adsorbate_formula": "C5H2F6O2", "surface": "bare Ru(0001)", "series": ["Adsorption of the β-diketones on bare Ru(0001), changing the end groups", "Adsorption of Hhfac on the close-packed faces of bare metals, changing the metal", "Adsorption of Hhfac on the metals, nitrides and oxides that meet in selective deposition, changing the surface", "Adsorption of Hhfac on Ru(0001), changing how the surface is ended"], "definition": "The energy of the slab with one adsorbate, less those of the relaxed clean slab and the free adsorbate, so that a negative one means binding. It has no zero-point, thermal or spin–orbit term.", "method": "Plane-wave PAW DFT, with a dipole correction and Gaussian smearing of 0.2 eV, extrapolated to none. r²SCAN+rVV10 relaxed the slabs at a cutoff of 570 eV with a shifted 2×2 mesh, and their energies are single points with a shifted 3×3 mesh. rev-vdW-DF2 and vdW-DF2 each relaxed the lowest structure and its references again, with no search of its own (so a looser form may be lower in it) and with the slab scaled to its own lattice, at 510 eV (570 for vdW-DF2). The free adsorbate is in a box, at Γ with 0.01 eV of smearing, relaxed from a conformer that the learned potential OrbMol chose. The DFT code's cutoffs are the middle of a smooth edge, and its single points have its search for lower electronic states. The slab's runs have no spin.", "slab": "The slab was cut from the bulk crystal, with 4 atomic layers. The lowest 2 are held at the bulk's places. Its cell has 64 Ru, and one adsorbate on one side, which is 0.99 per nm².", "search": "The learned potential PET-MAD with D3 and another learned potential proposed poses from 240 starts and 48 further moves. DFT took a few steps in 9 trials, and went on to relax 2. The search was for the whole molecule, and didn't look for its reactions, whose products may lie much lower. Starts were put in contact, so a barrier may lie between the gas and a structure here.", "known_errors": "Against 16 measured energies of NH₃ and small organic molecules on Cu, Ag, Au and Pt, r²SCAN+rVV10 failed our check. It missed them by 0.22 eV on average (31% of their mean), always binding too strongly, and changes between like cases by 0.22 eV (42%). The other methods' errors in the energies were 11% in rev-vdW-DF2, 34% in vdW-DF2 and 55% in RPBE (4 cases). None of those adsorbates had F. Against the RPA on its own structures, on Cu, Ru, Mo and TiN, r²SCAN+rVV10 bound molecules more strongly by 0.42 eV on average (44%, in 38 cases), and atoms and radicals by 0.45 eV (12%, in 17). rev-vdW-DF2 did so by 21% and 13%. In 70 random cases, two searches that were at least as thorough as this one differed by over 0.05 eV in five (by up to 1.2 eV, or about 50%), and in a sixth only one of them found a minimum with the molecule whole. So a lower structure is missed in a few per cent or more. In 25 cases, 1.3 to 2 times the area moved the energy by 0.02 eV on average (1%), and 0.19 at most. On ten metallic faces two more held layers moved CO's and O's energies by 0.06 eV on average (2%), and by 0.13 at most.", "adsorption_energy_eV": {"r²SCAN+rVV10": -2.81, "rev-vdW-DF2": -2.28, "vdW-DF2": -1.12}, "agreement": "The 3 functionals agree on the sign. They span 1.69 eV, or 60% of r²SCAN+rVV10's value.", "log10_of_the_desorption_rate_per_s": {"about": "Only an estimate, which takes the binding energy for the barrier. Its prefactor of 1e16 per second is assumed, and could be off by two or three powers of ten. Each 0.1 eV of error in the energy is about another, and r²SCAN+rVV10 mostly binds too strongly, so the true rate is probably higher, and may lie outside the range. A reaction may come first.", "150 °C": {"r²SCAN+rVV10": -17, "range_over_the_functionals": [-17, 3]}, "300 °C": {"r²SCAN+rVV10": -9, "range_over_the_functionals": [-9, 6]}}, "in_r²SCAN+rVV10": {"geometry": {"about": "A bond here is a distance within 0.4 Å of the sum of two covalent radii, or 0.3 Å with H.", "binding": "3 of its C are each bonded to 1 Ru of the surface; 2 of its O are each bonded to 1 Ru of the surface.", "bonds_to_the_surface": {"adsorbate C (which had bonds to 2 C and 1 O) to surface Ru": {"ang": [2.11, 2.19], "bond_index_ICOBI": [0.47, 0.5]}, "adsorbate O (which had bonds to 1 C) to surface Ru": {"ang": [2.05], "bond_index_ICOBI": [0.4]}, "adsorbate C (which had bonds to 2 C and 1 H) to surface Ru": {"ang": [2.25], "bond_index_ICOBI": [0.36]}, "adsorbate O (which had bonds to 1 C and 1 H) to surface Ru": {"ang": [2.32], "bond_index_ICOBI": [0.21]}}, "height_of_its_lowest_O_over_the_outermost_Ru_ang": 1.97, "its_most_changed_bonds_free_and_adsorbed_ang": {"C–O": [[1.233, 1.388], [1.307, 1.417]], "C–C": [[1.363, 1.441], [1.428, 1.472], [1.541, 1.516], [1.518, 1.503]], "C–F": [[1.338, 1.372], [1.324, 1.349], [1.337, 1.345], [1.338, 1.332]]}, "largest_move_in_the_slab_but_for_H_ang": {"Ru": 0.11}, "shortest_distance_to_its_periodic_images_ang": 4.12}, "parts_of_the_energy_eV": {"straining_the_slab": 0.25, "straining_the_adsorbate": 2.55, "between_its_periodic_images_without_the_slab": -0.01, "joining_the_two_in_those_shapes": -5.6}, "rVV10's_term_within_the_whole_eV": -0.92, "bader_charges_e": {"net_on_the_adsorbate's_atoms": -1.08, "at_its_closest_bonds_before_and_after": {"adsorbate O (which had bonds to 1 C)": [-1.15, -1.09], "adsorbate C (which had bonds to 2 C and 1 O)": [0.7, 0.39], "adsorbate C (which had bonds to 2 C and 1 H)": [0.01, -0.13], "adsorbate O (which had bonds to 1 C and 1 H)": [-1.16, -1.12]}}, "dipole_of_the_free_adsorbate_debye": 0.79, "work_function_clean_and_covered_eV": [5.15, 5.23], "d_band_centre_of_the_clean_site_from_the_fermi_level_eV": {"Ru": -1.59}, "structure": {"about": "In Å, from the slab's nearest atom, with z along the outward normal.", "cell_ang": [[10.788, 0.0, 0.0], [-5.394, 9.343, 0.0], [0.0, 0.0, 27.0]], "adsorbate": ["O -0.04 0.38 2.01", "C -1.02 1.36 2.08", "C -2.38 0.80 2.16", "C -2.64 -0.62 2.15", "O -1.60 -1.57 2.27", "C -3.81 -1.11 2.96", "F -4.89 -0.30 2.85", "F -3.53 -1.23 4.25", "F -4.20 -2.35 2.54", "C -0.67 2.36 3.16", "F -0.59 1.77 4.36", "F 0.53 2.94 2.93", "F -1.59 3.34 3.26", "H -3.15 1.44 2.59", "H -0.78 -1.00 2.34"], "nearest_atoms_of_the_slab": ["Ru 0.00 0.00 0.00", "Ru -2.84 -0.04 0.13", "Ru -1.37 2.26 0.11", "Ru -1.42 -2.36 0.09", "Ru -4.15 -2.41 0.04", "Ru -4.14 2.32 0.02", "Ru -5.49 -0.02 0.03", "Ru 1.32 2.33 0.03", "Ru 2.65 -0.04 0.02", "Ru -0.09 4.63 0.03", "Ru 1.31 -2.41 0.03", "Ru -6.83 -2.38 0.03", "Ru -2.77 4.63 0.04", "Ru -2.75 -4.71 0.04"]}}, "as_the_other_functionals_relaxed_it": {"rev-vdW-DF2": {"lattice_longer_by_percent": 0.5, "bond_from_its_C_to_Ru_ang": 2.13}, "vdW-DF2": {"lattice_longer_by_percent": 3.6, "binding": "2 of its O are each bonded to 1 Ru of the surface; 3 of its C are each bonded to 1 Ru of the surface.", "bond_from_its_O_to_Ru_ang": 2.1}}, "orbital_levels_from_the_vacuum_eV": {"about": "An empty level within 1.2 eV of the vacuum is left out.", "r²SCAN+rVV10": {"free_adsorbate": {"highest_filled": -7.6, "lowest_empty": -3.84}}}, "runs_below": "They are those on the slab with its adsorbate, and any that ran out of memory. The references' had like inputs, and are left out with their warnings. The first steps were stopped after six on purpose, which the DFT code can call a failure.", "run_times": ["relaxations with a learned potential, and not DFT (79 atoms): 44 s on one shared H100.", "search for poses with the learned potential PET-MAD-S 1.6.0 and D3 (79 atoms): 1,176 s on 16 vCPUs (AMD EPYC).", "r²SCAN+rVV10 first steps from several poses in the DFT code, 3 runs (79 atoms): 162 to 819 s each on 8 vCPUs (AMD EPYC).", "r²SCAN+rVV10 relaxation, 2 runs (79 atoms): 88 to 112 s each on 8 vCPUs (AMD EPYC).", "run in the DFT code that needed more memory: 409 s on 8 vCPUs (AMD EPYC).", "r²SCAN+rVV10 single point (79 atoms): 313 s on 16 vCPUs (AMD EPYC).", "r²SCAN+rVV10 single point (79 atoms): 335 s on 8 vCPUs (AMD EPYC).", "rev-vdW-DF2 relaxation (79 atoms): 118 s on 8 vCPUs (AMD EPYC).", "rev-vdW-DF2 single point (79 atoms): 84 s on 8 vCPUs (AMD EPYC).", "vdW-DF2 relaxation (79 atoms): 179 s on 8 vCPUs (AMD EPYC).", "vdW-DF2 single point (79 atoms): 92 s on 8 vCPUs (AMD EPYC)."]}